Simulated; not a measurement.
{"formula": "La2RuIr3", "space_group": "P6_3/mmc", "property": "electric field gradients and quadrupole couplings", "method": {"name": "r²SCAN", "program": "dft", "known_error": "These runs use's own PAW data, which differ from the ground state's."}, "notes": ["The gradients are for atoms at rest. Vzz is the tensor's principal value of largest size. A coupling is the size of eQVzz/h, for the isotope's tabulated quadrupole moment Q (Stone, IAEA, INDC(NDS)-0833, 2021).", "Spin–orbit coupling is left out, which can move the gradients at and beside Ir. In our tests it moved some heavy elements' by next to nothing, and Bi's in Bi₂Se₃ by over half."], "caution": "Some of these results are doubtful; see the notes after them.", "values": {"sites": {"La": {"Vzz_1e21_V_per_m2": 2.49, "asymmetry": 0.0, "isotope": "139La", "quadrupole_coupling_size_MHz": 12.4, "highest_NQR_line_MHz": 2.66}, "Ru": {"Vzz_1e21_V_per_m2": -4.7, "asymmetry": 0.0, "isotope": "101Ru", "quadrupole_coupling_size_MHz": 52.3, "highest_NQR_line_MHz": 15.7}, "Ir": {"Vzz_1e21_V_per_m2": -24.7, "asymmetry": 0.2, "Vzz_axis": "at right angles to c", "isotope": "191Ir", "quadrupole_coupling_size_MHz": 487, "highest_NQR_line_MHz": 245}}}, "structure": {"cell": {"a": 5.454, "c": 8.843}, "sites": [["La", "4f", "1/3", "2/3", 0.069], ["Ru", "2a", 0, 0, 0], ["Ir", "6h", 0.8332, 0.6664, 0.25]], "relaxed_in": "r²SCAN", "starting_structure": "a guess, made by putting other elements into a known structure and scaling its cell"}, "ground_state": {"method": "r²SCAN", "program": "dft", "energy_above_hull_meV_per_atom": 43, "magnetic_order": "none"}, "notes_on_the_results": {"notes": ["By Löwdin's projections in the DFT code, Ir's d orbitals hold 7.96 electrons, and dxy + dx²−y² − (dxz + dyz)/2 − dz² is +0.20, with z along the axis of Vzz. These counts move charge from anions to cations, so they compare only between sites with like neighbours, and to about 0.03 electron. A positive imbalance makes Vzz more positive, but uneven p orbitals, which aren't counted, often outweigh it.", "The gradient at Ir is less sure than the known error says.", "At La and Ru, a coarser mesh of k-points may change the gradient by up to a quarter, or by 0.04 × 10²¹ V/m² where it is small."]}, "run_times": {"this_property": ["r²SCAN single point with electric field gradients (12 atoms, 1,152 k-points): 2.0 min on 4 vCPUs (Intel Xeon).", "r²SCAN single point with electric field gradients on a coarser k-mesh as a check (12 atoms, 486 k-points): 29 s on 4 vCPUs (Intel Xeon).", "r²SCAN single point (12 atoms, 486 k-points): 30 s on 4 vCPUs (AMD EPYC).", "Together these used 12 vCPU-minutes."]}}